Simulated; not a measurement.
{"material": "amorphous Si₃₆Al₃₅Hf₂₉ oxide", "nominal_atomic_percent": {"Al": 12.39, "Hf": 10.27, "O": 64.6, "Si": 12.74}, "how_its_cells_were_made": "The learned potential PET-MAD-S 1.6 cooled 6 melts of about 98 atoms (starting temperature 4200 to 4500 K) at 92 to 98 K/ps, with its pressure corrected to DFT's, to 45% of their starting temperature, and then to 300 K in a few ps. VASP, in r²SCAN+rVV10 without spin, then relaxed each glass's atoms and volume at 0 K. Springs kept the hot anions from pairing. So fast a quench leaves more disorder than a real glass has, and the composition may really crystallise or unmix.", "cell": "Number 2 of 6. One cell's values scatter about the glass's.", "atoms_in_the_cell": {"Al": 12, "Hf": 10, "O": 62, "Si": 12}, "structure": {"method": "A learned potential's quench, last relaxed in r²SCAN+rVV10 by our DFT code.", "cubic_cell_side_angstrom": 10.887, "positions_angstrom": {"Al": [[4.02, 8.03, 5.57], [8.34, 6.99, 7.4], [1.79, 0.4, 0.81], [4.77, 4.23, 9.36], [7.81, 1.59, 7.42], [4.88, 10.2, 1.26], [10.27, 2.58, 1.38], [5.22, 10.55, 4.31], [10.02, 8.35, 5.14], [0.73, 9.22, 2.43], [10.04, 10.46, 0.5], [1.52, 6.85, 3.66]], "Hf": [[1.03, 8.22, 9.95], [9.78, 0.34, 5.34], [6.88, 3.33, 1.31], [7.66, 5.95, 3.08], [8.01, 9.77, 2.75], [4.01, 2.57, 0.58], [1.44, 3.81, 3.37], [9.51, 5.01, 10.65], [4.57, 2.9, 4.67], [1.8, 5.08, 0.45]], "O": [[5.87, 10.06, 10.73], [2.68, 9.34, 9.65], [0.84, 8.03, 8.04], [3.76, 6.05, 1.77], [6.35, 1.63, 0.31], [3.99, 0.2, 8.17], [6.05, 1.35, 4.5], [0.84, 5.49, 4.86], [0.04, 1.09, 0.77], [9.14, 0.27, 7.33], [8.82, 9.53, 4.68], [0.05, 6.45, 10.64], [10.79, 9.5, 6.18], [7.46, 3.3, 3.36], [4.51, 6.58, 6.34], [8.24, 10.71, 0.8], [3.29, 7.07, 4.12], [9.24, 5.43, 4.11], [8.1, 3.14, 8.08], [8.36, 8.64, 7.95], [8.75, 5.71, 8.59], [3.16, 4.26, 10.16], [4.66, 2.51, 9.05], [2.53, 7.03, 10.77], [9.93, 4.36, 6.52], [4.35, 8.59, 1.39], [0.77, 0.69, 4.98], [5.03, 2.85, 2.3], [2.55, 2.25, 4.02], [8.54, 0.82, 3.55], [10.71, 2.81, 3.06], [5.55, 4.08, 0.06], [3.47, 4.53, 3.95], [2.5, 8.74, 6.09], [6.19, 1.17, 7.25], [7.88, 7.82, 2.79], [5.33, 9.08, 5.15], [3.63, 0.59, 1.2], [1.47, 10.63, 7.8], [3.54, 0.02, 4.37], [7.14, 6.28, 6.39], [9.93, 9.61, 2.1], [0.3, 8.11, 3.88], [1.97, 8.0, 2.2], [3.95, 2.22, 6.41], [0.09, 4.06, 0.69], [7.92, 5.29, 1.23], [9.98, 9.74, 9.71], [2.24, 1.03, 10.07], [10.32, 3.92, 9.16], [5.73, 5.91, 3.46], [1.55, 10.83, 2.69], [5.56, 5.14, 8.19], [7.78, 0.23, 9.22], [8.38, 1.94, 5.68], [9.74, 6.93, 6.13], [5.99, 10.34, 2.68], [1.32, 5.59, 2.41], [5.64, 4.23, 5.65], [2.37, 3.33, 1.54], [0.91, 9.67, 0.58], [8.74, 2.96, 0.62]], "Si": [[9.26, 4.21, 8.0], [3.23, 7.53, 1.27], [4.16, 5.87, 3.38], [8.86, 10.03, 8.54], [2.12, 0.68, 4.06], [4.71, 1.57, 7.71], [7.58, 1.96, 4.24], [5.7, 5.56, 6.63], [2.63, 10.8, 8.96], [1.3, 9.21, 7.01], [10.18, 5.48, 5.4], [7.01, 0.25, 10.67]]}}, "density": {"method": "The volume that VASP's r²SCAN+rVV10 gave after the learned potential's quench.", "known_error": "It was 4% from the measured density (root mean square) in 45 oxide glasses and dense films.", "g_per_cm3": 4.42}, "thermal_conductivity": {"method": "Calculated by the harmonic theory of Allen and Feldman, in r²SCAN+rVV10 without spin, by our plane-wave PAW DFT code. That relaxed the cell's atoms again at its volume, to 0.003 eV/Å, and found its force constants by perturbation theory, at 500 eV and Γ. They were interpolated to 4×4×4 wavevectors, with the long-ranged forces of the Born charges. A mode's diffusivity sums its couplings to the others by the heat flux, and we gave that sum's delta function a Gaussian's standard deviation of 1.4 meV, which is four spacings of the lower half of the modes. The modes have Bose–Einstein statistics, and the structure is frozen at every temperature. Anharmonicity, the long free paths of sound waves, any electrons' heat and a film's interfaces are left out.", "known_error": "It usually reads low, and it failed its check on films. For about 55 bulk oxide glasses at room temperature, it gave a median 0.8 of the measured value, and 0.65 to 1.1 for eight in ten. About a quarter of those were measured as diffusivities, which we multiplied by our own heat capacities. For 19 oxide and nitride films the median was 0.8 too, but that range was 0.5 to 1.6, and it predicted the changes between one laboratory's films no better than assuming none. In–Zn and In–Ga–Zn oxides read 0.45 to 0.75, and no oxide of Hf or Zr could be checked. Other temperatures are nearly unchecked, and the cold values can be much lower still, as Si₃N₄'s was at 100 K.", "at_300_k_w_per_m_k": 0.714, "along_x_y_and_z_at_300_k_w_per_m_k": [0.717, 0.738, 0.686], "by_temperature_w_per_m_k": {"100 K": 0.338, "150 K": 0.476, "200 K": 0.579, "250 K": 0.655, "300 K": 0.714, "400 K": 0.793, "500 K": 0.841, "600 K": 0.872}}, "dielectric_response": {"method": "Perturbation theory in r²SCAN+rVV10 by our DFT code, on a shifted 2×2×2 mesh, with the ions' part from the harmonic modes at Γ. One soft mode can dominate that part in a cell.", "known_error": "These weren't themselves checked against measurements. In 356 oxide cells both constants were a median 2% above those of a method in VASP, whose static constant erred by about 25% against measured oxides. That one was 1.6 to 1.8 times too high for five of nine films with much La or Zr, and only 0.4 to 0.6 of the four highest measured constants, those of Nb₂O₅, SrTa₂O₆, LaLuO₃ and a bismuth borate.", "electronic_dielectric_constant": 2.84, "static_dielectric_constant": 7.93, "mean_born_charges_e": {"Al": 2.79, "Hf": 4.45, "O": -1.9, "Si": 3.33}}, "run_times": ["r²SCAN+rVV10 relaxation, perturbation theory with a field and Allen–Feldman sums in our DFT code (96 atoms): 425 s on 16 vCPUs (AMD EPYC)."]}